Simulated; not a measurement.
{"formula": "Ti3Pt3Al2", "space_group": "P6_3/mcm", "property": "electric field gradients and quadrupole couplings", "method": {"name": "r²SCAN", "program": "dft", "known_error": "These runs use's own PAW data, which differ from the ground state's."}, "notes": ["The gradients are for atoms at rest. Vzz is the tensor's principal value of largest size. A coupling is the size of eQVzz/h, for the isotope's tabulated quadrupole moment Q (Stone, IAEA, INDC(NDS)-0833, 2021).", "Spin–orbit coupling is left out, which can move the gradients at and beside Pt. In our tests it moved some heavy elements' by next to nothing, and Bi's in Bi₂Se₃ by over half.", "We haven't compared a gradient at Pt with measurement, so the known error doesn't cover it."], "caution": "Some of these results are doubtful; see the notes after them.", "structure": {"cell": {"a": 7.595, "c": 5.059}, "sites": [["Ti", "6g", 0.2464, 0, 0.25], ["Pt", "6g", 0.6027, 0, 0.25], ["Al", "4d", "1/3", "2/3", 0]], "relaxed_in": "r²SCAN", "starting_structure": "a calculated one from the Alexandria database"}, "values": {"sites": {"Ti": {"Vzz_1e21_V_per_m2": -1.59, "asymmetry": 0.14, "isotope": "49Ti", "quadrupole_coupling_size_MHz": 9.5, "highest_NQR_line_MHz": 2.03}, "Pt": {"Vzz_1e21_V_per_m2": -7.31, "asymmetry": 0.04, "Vzz_axis": "at right angles to c (towards a neighbouring Ti)"}, "Al": {"Vzz_1e21_V_per_m2": -0.38, "asymmetry": 0.0, "isotope": "27Al", "quadrupole_coupling_size_MHz": 1.34, "highest_NQR_line_MHz": 0.401}}}, "ground_state": {"method": "r²SCAN", "program": "dft", "energy_above_hull_meV_per_atom": 31, "magnetic_order": "none"}, "notes_on_the_results": {"notes": ["At Pt, a coarser mesh of k-points changes the gradient by 8%.", "Among the atoms of Pt, Vzz lies along 3 different directions.", "By Löwdin's projections in the DFT code, Pt's d orbitals hold 8.94 electrons, and dxy + dx²−y² − (dxz + dyz)/2 − dz² is +0.03, with z along the axis of Vzz. These counts move charge from anions to cations, so they compare only between sites with like neighbours, and to about 0.03 electron. A positive imbalance makes Vzz more positive, but uneven p orbitals, which aren't counted, often outweigh it.", "The gradient at Pt is what is left of large parts that cancel.", "At Ti and Al, a coarser mesh of k-points may change the gradient by up to a quarter, or by 0.04 × 10²¹ V/m² where it is small."]}, "run_times": {"this_property": ["r²SCAN single point with electric field gradients (16 atoms, 1,053 k-points): 40 s on 4 vCPUs (Intel Xeon).", "r²SCAN single point with electric field gradients on a coarser k-mesh as a check (16 atoms, 490 k-points): 38 s on 4 vCPUs (Intel Xeon).", "r²SCAN single point (16 atoms, 490 k-points): 28 s on 4 vCPUs (AMD EPYC).", "Together these used 7.1 vCPU-minutes."]}}